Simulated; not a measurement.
{"formula": "W3NiB3", "space_group": "Cmcm", "property": "electric field gradients and quadrupole couplings", "method": {"name": "r²SCAN", "program": "our DFT code", "known_error": "In our tests on 74 crystals, 83 quadrupole couplings of various elements lay typically 10% from the measured ones, and within 25% four times in five, though small ones can be far off."}, "notes": ["The gradients are for atoms at rest. Vzz is the tensor's principal value of largest size. A coupling is the size of eQVzz/h, for the isotope's tabulated quadrupole moment Q (Stone, IAEA, INDC(NDS)-0833, 2021). A site's number counts its element's sites in the structure's order.", "Spin–orbit coupling is left out, which can move the gradients at and beside W. In our tests it moved some heavy elements' by next to nothing, and Bi's in Bi₂Se₃ by over half.", "The gradient at Ni is less sure than the known error says. In our repeats of gradients over 0.3 × 10²¹ V/m² that passed our other checks, our DFT code's and VASP's sizes differed by over a quarter at 17 of 48 sites of Ni and 12 of 44 of Ir, against 4% of all others.", "We haven't compared a gradient at W1 and W2 with measurement, so the known error doesn't cover it."], "caution": "Some of these results are doubtful; see the notes after them.", "values": {"sites": {"W1": {"Vzz_1e21_V_per_m2": 8.15, "asymmetry": 0.05}, "W2": {"Vzz_1e21_V_per_m2": -5.39, "asymmetry": 0.44}, "Ni": {"Vzz_1e21_V_per_m2": -2.5, "asymmetry": 0.94, "isotope": "61Ni", "quadrupole_coupling_size_MHz": 9.78, "highest_NQR_line_MHz": 5.56}, "B1": {"Vzz_1e21_V_per_m2": -0.26, "asymmetry": 0.15, "Vzz_axis": "along a", "isotope": "11B", "quadrupole_coupling_size_MHz": 0.258, "highest_NQR_line_MHz": 0.13}, "B2": {"Vzz_1e21_V_per_m2": 0.57, "asymmetry": 0.67, "Vzz_axis": "towards a neighbouring B", "isotope": "11B", "quadrupole_coupling_size_MHz": 0.562, "highest_NQR_line_MHz": 0.301}}}, "structure": {"cell": {"a": 3.19, "b": 8.399, "c": 10.73}, "sites": [["W", "4c", 0, 0.0019, 0.25], ["W", "8f", 0, 0.2881, 0.1082], ["Ni", "4a", 0, 0, 0], ["B", "4c", 0, 0.7086, 0.25], ["B", "8f", 0, 0.4122, 0.6037]], "relaxed_in": "r²SCAN", "starting_structure": "a calculated one from the Materials Project"}, "ground_state": {"method": "r²SCAN", "program": "our DFT code", "energy_above_hull_meV_per_atom": 0, "magnetic_order": "none"}, "notes_on_the_results": {"notes": ["By Löwdin's projections, B1's p orbital along the axis of Vzz holds 0.94 electrons, and the two across it 0.89 each on average; B2's p orbital along the axis of Vzz holds 0.83 electrons, and the two across it 0.97 each on average. These counts move charge from anions to cations, so they compare only between sites with like neighbours, and to about 0.03 electron. So small an imbalance says little about the gradient.", "At W1, W2 and Ni, a coarser mesh of k-points may change the gradient by up to a quarter, or by 0.04 × 10²¹ V/m² where it is small.", "Where the asymmetry is near 1, Vzz's sign and axis say little."]}, "run_times": {"this_property": ["Our DFT code, r²SCAN single point with electric field gradients, 2 runs (14 atoms): 5 s (648 k-points) and 13 s (1,280 k-points) on 16 vCPUs (AMD EPYC).", "Our DFT code, r²SCAN single point (14 atoms, 648 k-points): 7 s on 16 vCPUs (AMD EPYC).", "Together these used 6.7 vCPU-minutes."]}}